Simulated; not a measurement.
{"formula": "GaN", "space_group": "P6_3mc", "property": "phonon-limited carrier mobility", "of": {"carriers": "electrons"}, "method": {"name": "Iterated Boltzmann equation with all phonons and electron–phonon matrix elements in PBEsol at the structure given, dipoles and quadrupoles included, on bands that our own script fitted to HSE06's, without spin–orbit coupling", "program": "ABINIT 10.8.3, and our DFT code for HSE06's bands", "known_error": "It leaves out defects, dopants and two-phonon scattering, and in our tests on ten mobilities it gave 0.7 to 3.2 times the measured value, and typically 1.7 times."}, "notes": ["The conductivity mass is the harmonic mean over three axes.", "Values without an axis are means over directions.", "The acoustic phonons' share is that of the resistivity's mean over directions, on the coarser mesh of wavevectors.", "The remaining notes are on the crystal's structure and ground state.", "The gap in r²SCAN is typically 20 to 30% too narrow, by our tests."], "structure": {"cell": {"a": 3.183, "c": 5.183}, "sites": [["Ga", "2b", "1/3", "2/3", 0], ["N", "2b", "1/3", "2/3", 0.3769]], "relaxed_in": "r²SCAN", "starting_structure": "a calculated one from the Materials Project"}, "values": {"drift_mobility_300K_cm2_per_V_s": 1800, "drift_mobility_by_axis_300K_cm2_per_V_s": {"a": 1800, "c": 1700}, "weighted_mobility_300K_cm2_per_V_s": 160, "diffusion_coefficient_300K_cm2_per_s": 47, "momentum_relaxation_time_300K_fs": 210, "acoustic_branches_share_of_resistance_to_nearest_5_percent": 15, "conductivity_mass_300K_in_electron_masses": 0.21, "conductivity_mass_by_axis_300K_in_electron_masses": {"a": 0.22, "c": 0.2}, "density_of_states_mass_of_all_valleys_300K_in_electron_masses": 0.2, "effective_density_of_states_300K_1e19_per_cm3": 0.23, "modelled_seebeck_coefficient_at_1e18_per_cm3_300K_microvolt_per_K": -260, "modelled_highest_power_factor_300K_microwatt_per_cm_K2": 22, "electronic_permittivity": 5.2, "static_permittivity": 9.8, "highest_phonon_energy_meV": 92}, "measured": ["The measured electron mass is 0.2 mₑ (quoted by Barbosa et al., Scientific Reports, 2019).", "The measured electronic permittivity is 5.11, in the basal plane, at room temperature, by infrared reflectance, on a film (Chen et al., Proceedings of SPIE, 2008)."], "ground_state": {"method": "r²SCAN", "program": "our DFT code", "energy_above_hull_meV_per_atom": 0, "magnetic_order": "none"}, "notes_on_the_results": {"notes": ["The electrons lie in one valley at Γ.", "The permittivities are PBEsol's, with its gap widened by 1.27 eV, as much as HSE06 widens it between PBEsol's edges. 1/ε∞ − 1/ε₀, together with the polar phonons' energy, sets how strongly those of long wavelength scatter. At shorter wavelengths the scattering keeps more of PBEsol's own screening.", "The Seebeck coefficient and the power factor are from a model with these carriers alone, in which the conductivity is a power of the energy, fitted to the Boltzmann equation's solution. The power factor is the highest within the doping that the model covers, at about 3 × 10¹⁸ per cm³. The model leaves out scattering by dopants, screening by their carriers, and phonon drag. In our tests on 19 samples of seven crystals, within the doping that it covers, it gave 0.3 to 1.4 times the measured Seebeck coefficients, and typically 0.8 times. It gave 1.2 to 6 times four measured power factors. Whether a crystal with so wide a gap can be doped that far isn't calculated.", "With PBEsol's own bands (conductivity mass 0.18 mₑ) and electronic permittivity (5.9), the mobility would be about 1.3 times as high. With a third as many wavevectors for the carriers, the mobility changes by under 2%. That is for the mean. The coarser mesh gives 1,700 in every direction."]}, "run_times": {"this_property": ["ABINIT, PBEsol search for band valleys with its ground state (4 atoms): 83 s on 32 vCPUs (AMD EPYC).", "ABINIT, PBEsol DFPT electron–phonon coupling with its ground state and iterative Boltzmann mobilities (4 atoms, 75-point q-mesh, k-meshes up to 124×124×64 near the band edge): 16 min on 60 vCPUs (Intel Xeon)."]}}